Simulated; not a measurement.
{"formula": "WSe2", "space_group": "P6_3/mmc", "property": "point defect", "of": {"defect": "W on Se's site"}, "method": {"name": "r²SCAN+rVV10 supercell at one k-point, searched from several starting structures in PBEsol, corrected for its size, and set against HSE06's band edges, with the energies of the states that are stable or nearly so from a larger supercell of 114 atoms", "program": "VASP 6.6.1, with our DFT code for the band edges and the permittivity, and pydefect 0.10.1 for the correction", "known_error": "This sort of defect wasn't checked systematically, but donors' levels deeper than 0.1 eV were 0.4 eV from measured ones on average, and anion vacancies' 0.6 eV; formation energies were 0.5 eV off for Schottky and Frenkel pairs, nearly all in halides, and a like calculation of neutral oxygen vacancies was 0.8 eV off; those tests had no larger supercell."}, "notes": ["Charges from +2 to −2 were calculated, in a supercell of 54 atoms whose images lie 9.9 Å apart. There, at one mean-value k-point, away from Γ, VASP relaxed 19 defect structures with PBEsol, and then, with r²SCAN+rVV10, the best at each charge that the defect held. A relaxation stops, often at its first step in the second functional, once it is predicted to gain under 4 meV more in the first or 8 meV in the second, and that gain is counted. One that runs out of steps may have up to 50 meV left. The size correction (after Kumagai and Oba) uses a static permittivity of 6.4 to 14.6 by axis.", "Where W has a partly filled d or f shell, its levels are less sure, since r²SCAN misplaces such a shell.", "The remaining notes are on the crystal's structure and ground state.", "The gap in r²SCAN+rVV10 is typically 20 to 30% too narrow, by our tests."], "caution": "Some of these results are doubtful; see the notes after them.", "values": {"host_band_gap_eV": 1.5, "stable_charges": [1, 0, -1], "further_charges_may_be_stable": true, "transition_levels": [{"charges": "+1/0", "above_valence_band_eV": 0.7, "below_conduction_band_eV": 0.8}, {"charges": "0/-1", "above_valence_band_eV": 1.07, "below_conduction_band_eV": 0.43}], "formation_energy_with_fermi_level_at_valence_band_top_eV": {"+1": 4.51, "0": 5.21, "-1": 6.28, "-2": 8.47}, "formation_energy_with_fermi_level_in_mid_gap_eV": 5.21, "growth_for_these_energies": {"favours_the_defect": "most", "chemical_potentials_from_elements_at_0_K_eV": {"W": 0.0, "Se": -0.92}, "in_equilibrium_with": ["elemental W"]}, "opposite_growth": {"chemical_potentials_from_elements_at_0_K_eV": {"W": -1.84, "Se": 0.0}, "in_equilibrium_with": ["elemental Se"], "adds_to_formation_energy_eV": 2.76}, "unpaired_electrons": {"+1": 1, "0": 2, "-1": 1}, "capture_of_a_carrier": {"charge_before": 1, "captures": "electron", "zero_phonon_line_eV": 0.8, "relaxation_energy_eV": 0.06, "mean_phonon_energy_meV": null, "huang_rhys_factor": null, "classical_barrier_to_nonradiative_capture_eV": null, "emission_peak_if_radiative_eV": 0.74, "emission_width_at_300_K_eV": 0.13}}, "structure": {"cell": {"a": 3.3, "c": 13.149}, "sites": [["W", "2c", "1/3", "2/3", 0.25], ["Se", "4f", "1/3", "2/3", 0.6233]], "relaxed_in": "r²SCAN+rVV10", "starting_structure": "a measured one from the Crystallography Open Database"}, "ground_state": {"method": "r²SCAN+rVV10", "program": "our DFT code", "energy_above_hull_meV_per_atom": 0, "magnetic_order": "none"}, "notes_on_the_results": {"notes": ["Aligned by the mean electrostatic potential, HSE06's valence-band top lies 0.18 eV below r²SCAN+rVV10's, and its conduction-band bottom 0.20 eV above r²SCAN+rVV10's, whose gap is 1.12 eV with the supercell's settings. These values leave out spin–orbit coupling, which narrows the ground state's gap by 0.08 eV. Unless it is said below, a deep level stays put while those edges move, so its depth changes by that edge's shift.", "With r²SCAN+rVV10, VASP also relaxed the states that are stable or nearly so in a larger supercell, of 114 atoms whose images lie 14.4 Å apart, and corrected them likewise. That changed their energies by −0.07 eV at +2, −0.01 eV at +1, −0.03 eV at 0 and −0.16 eV at −1. The results include those changes, while the structures, the relaxation that follows a capture and any other state's energy are the first cell's. Counting from the valence-band top, the first cell alone gave (+2/+1) at 0.07 eV; (+1/0) at 0.72 eV; (0/−1) at 1.20 eV. Not all of that is settled. A still larger cell might move (0/−1) by up to as much again, either way.", "It isn't clear whether one of its orbitals shifts with a band edge from r²SCAN to HSE06, which leaves its level (+2/+1) unsettled.", "At a charge of 0, with two unpaired electrons and 53% of the atoms' spin on one W, it has 3 W at 2.55 Å, where Se had 3 W at 2.53 Å. At a charge of −1, with one unpaired electron and 58% of the atoms' spin on one W, it has 3 W at 2.41 to 2.79 Å and 2 Se at 2.69 Å, where Se had 3 W at 2.53 Å, and lies 0.8 Å off the site. At a charge of +1, with one unpaired electron and 55% of the atoms' spin on one W, it has 3 W at 2.52 to 2.56 Å, where Se had 3 W at 2.53 Å. At a charge of +2, it has 3 W at 2.47 to 2.50 Å, where Se had 3 W at 2.53 Å.", "At a charge of +1 the defect can capture an electron from the conduction-band bottom, which frees 0.80 eV. The atoms then move, by 2.0 amu^½ Å in mass-weighted distance, and give 0.06 eV to phonons, so the emission peaks at 0.74 eV. They relax too little within the cell for the phonons' energy to be told from noise, but by a classical estimate the band is 0.13 eV wide at half its height at 300 K. As it came, that energy is 18 meV, for a Huang–Rhys factor of 3.3, which is only for information. The two states' parabolas cross 2.3 eV up, which is the classical barrier to capture without light. Any error in HSE06's gap passes into these energies. With so little relaxation the barrier can't be told from noise either. In our tests in GaN, this method's emission peaks were 0.15 to 0.9 eV too low.", "The energy at a charge of +2 turns on whether one of its orbitals shifts with a band edge from r²SCAN to HSE06, so neither that nor its levels are settled. Whether a charge more positive than +1 is stable isn't known, since that turns on an energy that this method can't give.", "These numbers aren't settled, and are only for information. With the Fermi level at the valence-band top, the formation energy came out at 4.38 eV at a charge of +2. Counted from the valence-band top, the runs put the level (+2/+1) at 0.13 eV.", "At a charge of −2, where it isn't stable, the last carriers may be the band's own, which only so small a cell holds near the defect. Each charge's spin was chosen in PBEsol, at a k-point that splits degenerate levels, so a higher one may be the true one. An electron that might trap itself beside it wasn't sought. Only the nearest neighbours are listed, so longer bonds may be left out."]}, "run_times": {"this_property": ["Our DFT code, r²SCAN single point, 2 runs (6 atoms): 4 s (363 k-points) and 6 s (98 k-points) on 4 vCPUs.", "Our DFT code, r²SCAN single point with band energies, 3 runs (6 atoms): from 4 s (98 k-points, bands at 27 k-points) to 15 s (243 k-points, bands at 4 k-points) on 4 vCPUs, summing to 28 s.", "Our DFT code, HSE06 single point with band energies (6 atoms, 128 k-points, bands at 3 k-points): 21 s on 16 vCPUs (AMD EPYC).", "Our DFT code, r²SCAN DFPT Γ-point phonons, permittivity and Born charges with their ground state (6 atoms, 128 k-points, 128-point k-mesh for the density and further k-points of its own for the field's response): 44 s on 4 vCPUs (AMD EPYC 9R45).", "pydefect, finite-size charge corrections, 25 runs: 2 to 3 s each on 4 vCPUs, summing to 54 s.", "Its runs, timed or not, include those on the perfect crystal, and any on an element, but not those behind its hull of competing phases."]}}